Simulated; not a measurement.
{"formula": "Ba5Pt2Ge", "space_group": "I4/mcm", "property": "magnetic moments under pressure", "method": {"name": "r²SCAN, from cells of slightly less and more volume with the shape and atoms relaxed, at 0 K", "program": "dft", "known_error": "In our tests of r²SCAN on three strongly magnetic metals, the net moment's fall with pressure was within 12% of the measured one in two of them, but three times too small in YFe₂, and in 29 crystals whose d ln m/d ln V was 1 or more, another meta-GGA found no magnetic order in half, and typically differed by a factor of two in the rest."}, "notes": ["The values leave out spin–orbit coupling."], "caution": "Some of these results are doubtful; see the notes after them.", "values": {"log_moment_slope_with_log_volume": null, "hydrostatic_bulk_modulus_GPa": 29.4}, "structure": {"cell": {"a": 8.484, "c": 15.576}, "sites": [["Ba", "4c", 0, 0, 0], ["Ba", "16l", 0.1757, 0.6757, 0.1393], ["Pt", "8h", 0.3824, 0.8824, 0], ["Ge", "4a", 0, 0, 0.25]], "relaxed_in": "r²SCAN", "starting_structure": "a guess, made by putting other elements into another crystal's structure, and relaxing or resizing it with learned potentials"}, "ground_state": {"method": "r²SCAN", "program": "dft", "energy_above_hull_meV_per_atom": 36, "magnetic_order": "ferromagnetic", "kind_of_order_is_decided_in_this_method": false}, "notes_on_the_results": {"notes": ["With 2% less and more volume (steps of 0.02 in ln V), and the shape and atoms relaxed, in the same magnetic order, the pressure changes by +0.61 and −0.57 GPa, which is a bulk modulus of 29.4 GPa. Each 1% of volume changes a by 0.27% and c by 0.47%.", "The integral of the spin density's size, which is 0.07 μB per atom, changes by +0.90% when squeezed and by −2.05% when stretched. Those make no single slope, as where the spin state changes. The squeezed side alone gives a d ln m/d ln V of −0.45 and the stretched side −1.03, and neither counts as a result.", "The remaining notes are on the crystal's structure and ground state.", "The magnetic order is undecided, since a rougher run with opposed spins, which are slight within the atomic spheres, ended near or below parallel spins and wasn't followed up. DFT often gives a metal weak moments that the real one lacks, so this one's may not be real."]}, "run_times": {"this_property": ["r²SCAN relaxation in a fixed cell, 5 runs (16 atoms, 200 k-points, spin-polarised): from 48 s (3 steps) to 99 s (4 steps) on 16 vCPUs, summing to 6.1 min."]}}